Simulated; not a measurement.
{"formula": "MgCrVO4", "space_group": "Imma", "property": "phonon spectrum", "method": {"name": "harmonic phonons by finite displacements in r²SCAN+U", "program": "Our DFT code for the forces and phonopy 4.13 for the interpolation, with our own scripts for the force constants and sums", "known_error": "In our tests of r²SCAN, 11 of 136 crystals with a measured structure had an imaginary mode, and in 7 crystals whose lowest mode was at 20i to 73i cm⁻¹, VASP's lay within 9 cm⁻¹ of it."}, "notes": ["The force constants are from frozen waves at 6 distinct wavevectors, on a superlattice that is at least 11 Å across.", "Its magnetic state has less symmetry than its space group, as has any distortion that comes with it, which can split modes, and where it makes two kinds of one named point, the softer is listed.", "The LO–TO splitting is from Born charges and ε∞ found by perturbation theory in our DFT code with PBEsol+U, on the crystal as relaxed in PBEsol+U, with a U of 2.8 eV on Cr and 2.4 eV on V, so the longitudinal modes and the highest frequency are less sure than the rest.", "The optical frequencies at Γ are without the shift of the longitudinal modes.", "The zone's boundary is listed only where a wave doubles the cell.", "The forces are those of its calculated ferrimagnetic order at 0 K.", "The dispersion's lines are in the reciprocal axes of the conventional cell, and run from Γ up to the wave that doubles the primitive cell. A point with * is interpolated, which is least sure for the lowest branches, and can make a real mode imaginary. At ζ = 0 the longitudinal modes have their shift for that direction. The moments make some equivalent directions unlike. Each line is only one of those, and its indices don't say which.", "A negative frequency is an imaginary one.", "Wavevectors q are in the reciprocal axes of the conventional cell.", "The remaining notes are on the crystal's structure and ground state.", "In our tests on oxides, the gap in r²SCAN with a U missed measured ones by 0.5 eV on average, and was about as often too wide as too narrow.", "r²SCAN+U can choose the wrong magnetic order, or give one to a crystal that really has none."], "caution": "Some of these results are doubtful; see the notes after them.", "values": {"has_imaginary_modes": null, "most_imaginary_frequency_cm-1": null, "most_imaginary_at": null, "highest_frequency_cm-1": null, "optical_frequencies_at_gamma_cm-1": null, "highest_longitudinal_frequency_at_gamma_cm-1": null, "frequencies_at_zone_boundary_cm-1": null, "dispersion_cm-1": null, "density_of_states": null, "mean_frequency_cm-1": null, "zero_point_energy_meV_per_atom": null, "vibrational_entropy_J_per_K_mol_atoms": null, "isochoric_heat_capacity_J_per_K_mol_atoms": null}, "structure": {"cell": {"a": 5.907, "b": 5.941, "c": 8.407}, "sites": [["Mg", "4e", 0, 0.25, 0.6263], ["Cr", "4a", 0, 0, 0], ["V", "4c", 0.25, 0.25, 0.25], ["O", "8h", 0, 0.0201, 0.2384], ["O", "8i", 0.2268, 0.25, 0.0075]], "relaxed_in": "r²SCAN+U (U = 1 eV on Cr and 1 eV on V)", "starting_structure": "a calculated one from the Materials Project"}, "ground_state": {"method": "r²SCAN+U", "program": "our DFT code", "energy_above_hull_meV_per_atom": 5, "magnetic_order": "ferrimagnetic"}, "notes_on_the_results": {"notes": ["There are imaginary modes at 4 of the 6 wavevectors that were calculated. The lowest calculated mode is 1020i cm⁻¹ at the zone-boundary point q = (0, 0, 1). It has 85% of its kinetic energy on O and 13% on Cr. O moves furthest. So the crystal, as calculated, would distort at 0 K. But the noise in the force constants is put at 1.58 eV/Å², far above the usual. With a Hubbard U that can mean that the slightest shifts rearrange the electrons, so that the forces aren't proportional to them. The size of that frequency then means little.", "The sums over the modes don't count as values, since they need every mode to be real. With every imaginary mode, which is 2.6% of all, taken as a real one of the same size, the sums over the zone give a mean frequency of 413 cm⁻¹, a zero-point energy of 76.9 meV per atom, and at 298 K an entropy of 14.4 and a heat capacity of 17.8 J/(K·mol of atoms). The lowest gap in the spectrum runs from 501 to 513 cm⁻¹.", "With a Hubbard U, so large an imaginary mode, beside unusually noisy force constants, probably means that the electrons' calculated state is itself unstable, or nearly so, to an order of charges or orbitals that its cell or symmetry leaves out. It then doesn't show that the real crystal distorts. So none of its frequencies counts as a value.", "Its d or f orbitals are ordered, and how its modes split depends on which of their states the search found."]}, "run_times": {"this_property": ["Our DFT code, r²SCAN+U single point, 121 runs (spin-polarised): from 28 s (14 atoms, 192 k-points) to 3.3 min (28 atoms, 96 k-points) on 16 vCPUs, summing to 3.4 h.", "Our DFT code, PBEsol+U single point, 4 runs (14 atoms, spin-polarised): from 6 s to 13 s (both of those: 48 k-points, light settings) on 4 vCPUs, summing to 37 s.", "Our DFT code, PBEsol+U search for the lowest filling of the orbitals, 2 runs (14 atoms, 16 k-points, spin-polarised, light settings): 5 to 58 s each on 4 vCPUs (Intel Xeon 6975P-C).", "Our DFT code, PBEsol+U relaxation, 2 runs (14 atoms, spin-polarised): 25 s (4×4×4 k-mesh, 6 steps) and 27 s (294 k-points, 2 steps) on 4 vCPUs (Intel Xeon 6975P-C).", "Our DFT code, PBEsol+U single point with band energies, 3 runs (14 atoms, 294 k-points, spin-polarised): from 16 s (bands at 20 k-points) to 52 s (bands at 136 k-points) on 4 vCPUs, summing to 99 s.", "Our DFT code, PBEsol+U DFPT permittivity and Born charges with their ground state (14 atoms, 144 k-points, further k-points of its own for the field's response, spin-polarised): 12 min on 4 vCPUs (Intel Xeon Platinum 8175M).", "phonopy, phonon spectrum and thermal properties from given force constants (14 atoms): 7 s on 4 vCPUs (AMD EPYC).", "phonopy, phonon density of states from given force constants (14 atoms): 4 s on 4 vCPUs (AMD EPYC).", "phonopy, phonon dispersion from given force constants (14 atoms): 2 s on 4 vCPUs (AMD EPYC).", "Together these used 55 vCPU-hours."]}}